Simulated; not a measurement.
{"series": "Core levels after adsorption of C4F6 on Ru(0001)", "what_changes": "how the surface is ended", "about": "These values are gathered from the members' own records, and the series may have further members that aren't given here. A pair of members is compared in the methods that have both. The methods disagree on it if two put it in opposite orders, each by more than any stated margin, and it's otherwise too close to tell if one is within that margin. Signs are counted likewise. A percentage is null where the mean size is within the margin. Agreement between methods doesn't show that they're right.", "quantities": [{"quantity": "F 1s binding energy from the Fermi level, in eV", "methods_and_checks": ["Plane-wave PAW DFT in VASP 6.6.1, as the difference of total energies with and without a core hole, corrected on a surface for the hole's periodic images. Each functional takes the same structure, which r²SCAN+rVV10 in our DFT code relaxed, mostly from a learned potential's proposal. Each element's binding energies are tied to one measured line, so the functionals' agreement on their size shows little, and it's their changes between members that test them. The runs have a frozen core, and on our test molecules r²SCAN's 2p shifts of Al, Si, P and S were on average 6 to 7% larger than all-electron PySCF's, by up to 0.6 eV, and some metals' were off by as large a share or more. A small shift whose initial- and final-state parts nearly cancel can be off by a larger one. A member with unlike atoms of an element gives the sort that its note names. Unless the quantity names an element, that atom can be of another element from one member to the next, as the one that binds comes first. Outside metals each face has its own zero, its vacuum level, so a change of binding energy between faces includes that of their potentials, and spectra wouldn't show it as it stands. Members can differ in their site and coverage, and their own records have the known errors."], "members": [{"member": "bare Ru(0001)", "note": "1s of F in C4F6, bonded to C, and to Ru of the surface; the mean of 1 at 685.18 and 1 at 685.78 in r²SCAN; its sort is unchecked against measurements", "r²SCAN": 685.48, "RPBE": 685.42, "PBEsol": 685.5}, {"member": "Ru(0001), with a quarter layer of O in hcp hollows (2×2)", "note": "1s of F in C4F6, bonded to C; its sort is unchecked against measurements", "r²SCAN": 685.34, "RPBE": 685.32, "PBEsol": 685.38}], "agreement": {"margin": 0.1, "all methods": {"on_each_member's_sign": {"agree": 2, "disagree": 0}, "on_each_pair's_order": {"agree": 0, "disagree": 0, "too_close_to_tell": 1}}, "RPBE against r²SCAN": {"on_each_member's_sign": {"agree": 2, "disagree": 0}, "on_each_pair's_order": {"agree": 0, "disagree": 0, "too_close_to_tell": 1}, "mean_difference": -0.04, "mean_absolute_difference_as_percent_of_the_mean_size": 0.0, "mean_absolute_difference_in_changes_between_members_as_percent_of_their_mean_size": 28.6}, "PBEsol against r²SCAN": {"on_each_member's_sign": {"agree": 2, "disagree": 0}, "on_each_pair's_order": {"agree": 1, "disagree": 0}, "mean_difference": 0.03, "mean_absolute_difference_as_percent_of_the_mean_size": 0.0, "mean_absolute_difference_in_changes_between_members_as_percent_of_their_mean_size": 14.3}}}, {"quantity": "shift from free C4F6's F bonded to C, in eV", "methods_and_checks": ["Plane-wave PAW DFT in VASP 6.6.1, as the difference of total energies with and without a core hole, corrected on a surface for the hole's periodic images. Each functional takes the same structure, which r²SCAN+rVV10 in our DFT code relaxed, mostly from a learned potential's proposal. Each element's binding energies are tied to one measured line, so the functionals' agreement on their size shows little, and it's their changes between members that test them. The runs have a frozen core, and on our test molecules r²SCAN's 2p shifts of Al, Si, P and S were on average 6 to 7% larger than all-electron PySCF's, by up to 0.6 eV, and some metals' were off by as large a share or more. A small shift whose initial- and final-state parts nearly cancel can be off by a larger one. A member with unlike atoms of an element gives the sort that its note names. Unless the quantity names an element, that atom can be of another element from one member to the next, as the one that binds comes first. Outside metals each face has its own zero, its vacuum level, so a change of binding energy between faces includes that of their potentials, and spectra wouldn't show it as it stands. Members can differ in their site and coverage, and their own records have the known errors."], "members": [{"member": "bare Ru(0001)", "note": "1s of F in C4F6, bonded to C, and to Ru of the surface; the mean of 1 at -4.53 and 1 at -2.88 in r²SCAN; counted from free C4F6's F bonded to C (the one at 694.76 eV in r²SCAN, 1.31 Å from its heavy neighbour) and free C4F6's F bonded to C (the one at 693.71 eV in r²SCAN, 1.35 Å from its heavy neighbour); its sort is unchecked against measurements", "r²SCAN": -3.71, "RPBE": -3.75, "PBEsol": -3.55}, {"member": "Ru(0001), with a quarter layer of O in hcp hollows (2×2)", "note": "1s of F in C4F6, bonded to C; counted from free C4F6's F bonded to C (the mean of 6 such atoms, at 694.42 eV in r²SCAN, which lie from 693.71 to 694.79); its sort is unchecked against measurements", "r²SCAN": -3.87, "RPBE": -3.87, "PBEsol": -3.72}], "agreement": {"margin": 0.1, "all methods": {"on_each_member's_sign": {"agree": 2, "disagree": 0}, "on_each_pair's_order": {"agree": 1, "disagree": 0}}, "RPBE against r²SCAN": {"on_each_member's_sign": {"agree": 2, "disagree": 0}, "on_each_pair's_order": {"agree": 1, "disagree": 0}, "mean_difference": -0.02, "mean_absolute_difference_as_percent_of_the_mean_size": 0.5, "mean_absolute_difference_in_changes_between_members_as_percent_of_their_mean_size": 25.0}, "PBEsol against r²SCAN": {"on_each_member's_sign": {"agree": 2, "disagree": 0}, "on_each_pair's_order": {"agree": 1, "disagree": 0}, "mean_difference": 0.155, "mean_absolute_difference_as_percent_of_the_mean_size": 4.1, "mean_absolute_difference_in_changes_between_members_as_percent_of_their_mean_size": 6.3}}}, {"quantity": "C 1s binding energy from the Fermi level, in eV", "methods_and_checks": ["Plane-wave PAW DFT in VASP 6.6.1, as the difference of total energies with and without a core hole, corrected on a surface for the hole's periodic images. Each functional takes the same structure, which r²SCAN+rVV10 in our DFT code relaxed, mostly from a learned potential's proposal. Each element's binding energies are tied to one measured line, so the functionals' agreement on their size shows little, and it's their changes between members that test them. The runs have a frozen core, and on our test molecules r²SCAN's 2p shifts of Al, Si, P and S were on average 6 to 7% larger than all-electron PySCF's, by up to 0.6 eV, and some metals' were off by as large a share or more. A small shift whose initial- and final-state parts nearly cancel can be off by a larger one. A member with unlike atoms of an element gives the sort that its note names. Unless the quantity names an element, that atom can be of another element from one member to the next, as the one that binds comes first. Outside metals each face has its own zero, its vacuum level, so a change of binding energy between faces includes that of their potentials, and spectra wouldn't show it as it stands. Members can differ in their site and coverage, and their own records have the known errors."], "members": [{"member": "bare Ru(0001)", "note": "1s of C in C4F6, bonded to 2 F and C, and to Ru of the surface; the mean of 1 at 287.17 and 1 at 287.82 in r²SCAN; its sort is unchecked against measurements", "r²SCAN": 287.49, "RPBE": 287.41, "PBEsol": 287.54}, {"member": "Ru(0001), with a quarter layer of O in hcp hollows (2×2)", "note": "1s of C in C4F6, bonded to 2 F and C, and to Ru of the surface; its sort is unchecked against measurements", "r²SCAN": 287.34, "RPBE": 287.29, "PBEsol": 287.43}], "agreement": {"margin": 0.1, "all methods": {"on_each_member's_sign": {"agree": 2, "disagree": 0}, "on_each_pair's_order": {"agree": 1, "disagree": 0}}, "RPBE against r²SCAN": {"on_each_member's_sign": {"agree": 2, "disagree": 0}, "on_each_pair's_order": {"agree": 1, "disagree": 0}, "mean_difference": -0.065, "mean_absolute_difference_as_percent_of_the_mean_size": 0.0, "mean_absolute_difference_in_changes_between_members_as_percent_of_their_mean_size": 20.0}, "PBEsol against r²SCAN": {"on_each_member's_sign": {"agree": 2, "disagree": 0}, "on_each_pair's_order": {"agree": 1, "disagree": 0}, "mean_difference": 0.07, "mean_absolute_difference_as_percent_of_the_mean_size": 0.0, "mean_absolute_difference_in_changes_between_members_as_percent_of_their_mean_size": 26.7}}}, {"quantity": "shift from free C4F6's C bonded to 2 F and C, in eV", "methods_and_checks": ["Plane-wave PAW DFT in VASP 6.6.1, as the difference of total energies with and without a core hole, corrected on a surface for the hole's periodic images. Each functional takes the same structure, which r²SCAN+rVV10 in our DFT code relaxed, mostly from a learned potential's proposal. Each element's binding energies are tied to one measured line, so the functionals' agreement on their size shows little, and it's their changes between members that test them. The runs have a frozen core, and on our test molecules r²SCAN's 2p shifts of Al, Si, P and S were on average 6 to 7% larger than all-electron PySCF's, by up to 0.6 eV, and some metals' were off by as large a share or more. A small shift whose initial- and final-state parts nearly cancel can be off by a larger one. A member with unlike atoms of an element gives the sort that its note names. Unless the quantity names an element, that atom can be of another element from one member to the next, as the one that binds comes first. Outside metals each face has its own zero, its vacuum level, so a change of binding energy between faces includes that of their potentials, and spectra wouldn't show it as it stands. Members can differ in their site and coverage, and their own records have the known errors."], "members": [{"member": "bare Ru(0001)", "note": "1s of C in C4F6, bonded to 2 F and C, and to Ru of the surface; the mean of 1 at -3.88 and 1 at -3.23 in r²SCAN; counted from free C4F6's C bonded to 2 F and C; its sort is unchecked against measurements", "r²SCAN": -3.56, "RPBE": -3.44, "PBEsol": -3.25}, {"member": "Ru(0001), with a quarter layer of O in hcp hollows (2×2)", "note": "1s of C in C4F6, bonded to 2 F and C, and to Ru of the surface; counted from free C4F6's C bonded to 2 F and C; its sort is unchecked against measurements", "r²SCAN": -3.54, "RPBE": -3.4, "PBEsol": -3.23}], "agreement": {"margin": 0.1, "all methods": {"on_each_member's_sign": {"agree": 2, "disagree": 0}, "on_each_pair's_order": {"agree": 0, "disagree": 0, "too_close_to_tell": 1}}, "RPBE against r²SCAN": {"on_each_member's_sign": {"agree": 2, "disagree": 0}, "on_each_pair's_order": {"agree": 0, "disagree": 0, "too_close_to_tell": 1}, "mean_difference": 0.13, "mean_absolute_difference_as_percent_of_the_mean_size": 3.7, "mean_absolute_difference_in_changes_between_members_as_percent_of_their_mean_size": null}, "PBEsol against r²SCAN": {"on_each_member's_sign": {"agree": 2, "disagree": 0}, "on_each_pair's_order": {"agree": 0, "disagree": 0, "too_close_to_tell": 1}, "mean_difference": 0.31, "mean_absolute_difference_as_percent_of_the_mean_size": 8.7, "mean_absolute_difference_in_changes_between_members_as_percent_of_their_mean_size": null}}}, {"quantity": "shift from free C4F6's C bonded to 2 C and F, in eV", "methods_and_checks": ["Plane-wave PAW DFT in VASP 6.6.1, as the difference of total energies with and without a core hole, corrected on a surface for the hole's periodic images. Each functional takes the same structure, which r²SCAN+rVV10 in our DFT code relaxed, mostly from a learned potential's proposal. Each element's binding energies are tied to one measured line, so the functionals' agreement on their size shows little, and it's their changes between members that test them. The runs have a frozen core, and on our test molecules r²SCAN's 2p shifts of Al, Si, P and S were on average 6 to 7% larger than all-electron PySCF's, by up to 0.6 eV, and some metals' were off by as large a share or more. A small shift whose initial- and final-state parts nearly cancel can be off by a larger one. A member with unlike atoms of an element gives the sort that its note names. Unless the quantity names an element, that atom can be of another element from one member to the next, as the one that binds comes first. Outside metals each face has its own zero, its vacuum level, so a change of binding energy between faces includes that of their potentials, and spectra wouldn't show it as it stands. Members can differ in their site and coverage, and their own records have the known errors."], "members": [{"member": "bare Ru(0001)", "note": "1s of C in C4F6, bonded to F and 2 C, and to Ru of the surface; the mean of 1 at -3.63 and 1 at -2.99 in r²SCAN; counted from free C4F6's C bonded to 2 C and F; its sort is unchecked against measurements", "r²SCAN": -3.31, "RPBE": -3.19, "PBEsol": -2.98}, {"member": "Ru(0001), with a quarter layer of O in hcp hollows (2×2)", "note": "1s of C in C4F6, bonded to F and 2 C, and to Ru of the surface; counted from free C4F6's C bonded to 2 C and F; its sort is unchecked against measurements", "r²SCAN": -2.92, "RPBE": -2.83, "PBEsol": -2.65}], "agreement": {"margin": 0.1, "all methods": {"on_each_member's_sign": {"agree": 2, "disagree": 0}, "on_each_pair's_order": {"agree": 1, "disagree": 0}}, "RPBE against r²SCAN": {"on_each_member's_sign": {"agree": 2, "disagree": 0}, "on_each_pair's_order": {"agree": 1, "disagree": 0}, "mean_difference": 0.105, "mean_absolute_difference_as_percent_of_the_mean_size": 3.4, "mean_absolute_difference_in_changes_between_members_as_percent_of_their_mean_size": 7.7}, "PBEsol against r²SCAN": {"on_each_member's_sign": {"agree": 2, "disagree": 0}, "on_each_pair's_order": {"agree": 1, "disagree": 0}, "mean_difference": 0.3, "mean_absolute_difference_as_percent_of_the_mean_size": 9.6, "mean_absolute_difference_in_changes_between_members_as_percent_of_their_mean_size": 15.4}}}, {"quantity": "shift from the substrate's own line, of a surface atom that the species has changed, in eV", "methods_and_checks": ["Plane-wave PAW DFT in VASP 6.6.1, as the difference of total energies with and without a core hole, corrected on a surface for the hole's periodic images. Each functional takes the same structure, which r²SCAN+rVV10 in our DFT code relaxed, mostly from a learned potential's proposal. Each element's binding energies are tied to one measured line, so the functionals' agreement on their size shows little, and it's their changes between members that test them. The runs have a frozen core, and on our test molecules r²SCAN's 2p shifts of Al, Si, P and S were on average 6 to 7% larger than all-electron PySCF's, by up to 0.6 eV, and some metals' were off by as large a share or more. A small shift whose initial- and final-state parts nearly cancel can be off by a larger one. A member with unlike atoms of an element gives the sort that its note names. Unless the quantity names an element, that atom can be of another element from one member to the next, as the one that binds comes first. Outside metals each face has its own zero, its vacuum level, so a change of binding energy between faces includes that of their potentials, and spectra wouldn't show it as it stands. Members can differ in their site and coverage, and their own records have the known errors."], "members": [{"member": "bare Ru(0001)", "note": "3d5/2 of surface Ru bonded to 9 Ru, and to 2 C of the species; its sort is unchecked against measurements", "r²SCAN": -0.21, "RPBE": -0.2, "PBEsol": -0.21}, {"member": "Ru(0001), with a quarter layer of O in hcp hollows (2×2)", "note": "3d5/2 of surface Ru bonded to 9 Ru, and to C of the species; its sort is unchecked against measurements", "r²SCAN": -0.4, "RPBE": -0.38, "PBEsol": -0.38}], "agreement": {"margin": 0.1, "all methods": {"on_each_member's_sign": {"agree": 2, "disagree": 0}, "on_each_pair's_order": {"agree": 1, "disagree": 0}}, "RPBE against r²SCAN": {"on_each_member's_sign": {"agree": 2, "disagree": 0}, "on_each_pair's_order": {"agree": 1, "disagree": 0}, "mean_difference": 0.015, "mean_absolute_difference_as_percent_of_the_mean_size": 4.9, "mean_absolute_difference_in_changes_between_members_as_percent_of_their_mean_size": 5.3}, "PBEsol against r²SCAN": {"on_each_member's_sign": {"agree": 2, "disagree": 0}, "on_each_pair's_order": {"agree": 1, "disagree": 0}, "mean_difference": 0.01, "mean_absolute_difference_as_percent_of_the_mean_size": 3.3, "mean_absolute_difference_in_changes_between_members_as_percent_of_their_mean_size": 10.5}}}]}